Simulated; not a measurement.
{"formula": "Gd(TeO3)Br", "space_group": "Pnma", "property": "relaxed structure and formation energy", "method": {"name": "r²SCAN", "program": "dft", "known_error": "On oxides and halides in our tests, it missed measured formation enthalpies by 0.07 eV per atom and volumes by 1% on average. Its competing phases and elements may have used any of our builds. Put on one zero, their energies agreed within 0.13 meV per atom in nine of ten, but about one magnetic run in fifty ended in another state."}, "notes": ["A learned potential took the relaxation's first steps, and DFT finished it. No distortion of lower symmetry was looked for, except any that an order of spins or orbitals brings, so the crystal may be unstable against one.", "The values with spin–orbit coupling rest on a further run, with no atom moved and the spins started along c. All the others leave it out.", "The hull is built from a list of measured and predicted phases of these elements, in the same method. Most of those were relaxed by a learned potential and then loosely by DFT, which in a few left the potential's cell as it was.", "A label such as O1 counts that element's sites, in the structure's order.", "Our list of phases has no other structure of this formula, so none was compared.", "The gap in r²SCAN is typically 20 to 30% too narrow, by our tests.", "r²SCAN can choose the wrong magnetic order, or give one to a crystal that really has none."], "caution": "Some of these results are doubtful; see the notes after them.", "structure": {"cell": {"a": 7.58, "b": 7.044, "c": 9.425}, "sites": [["Gd", "4c", 0.0987, 0.25, 0.0264], ["Te", "4c", 0.193, 0.25, 0.6318], ["Br", "4c", 0.4463, 0.25, 0.1809], ["O", "4c", 0.2467, 0.25, 0.8237], ["O", "8d", 0.1414, 0.5679, 0.0686]], "relaxed_in": "r²SCAN", "before_relaxation": {"source": "a guess, made by putting other elements into another crystal's structure, and relaxing or resizing it with learned potentials", "space_group": "Pnma", "cell": {"a": 7.634, "b": 7.052, "c": 9.416}, "sites": [["Gd", "4c", 0.0969, 0.25, 0.0274], ["Te", "4c", 0.1964, 0.25, 0.6331], ["Br", "4c", 0.4383, 0.25, 0.1835], ["O", "4c", 0.2478, 0.25, 0.8253], ["O", "8d", 0.1387, 0.5683, 0.0706]]}}, "values": {"formation_energy_eV_per_atom": -2.198, "energy_above_hull_meV_per_atom": 0, "cohesive_energy_eV_per_atom": 4.89, "band_gap_eV": 4.14, "gap_is_direct": false, "least_direct_gap_eV": 4.17, "density_g_per_cm3": 5.45, "volume_Å3_per_atom": 20.97, "magnetic_order": "antiferromagnetic", "kind_of_order_is_decided_in_this_method": false, "net_moment_μB_per_formula_unit": 0.0, "formation_energy_with_spin_orbit_eV_per_atom": -2.188, "band_gap_with_spin_orbit_eV": 4.05, "dimensions_of_bonding": 3, "is_polar": false, "nearest_neighbours_Å": {"Te–O": 1.85, "Gd–O": 2.22, "Gd–Br": 2.99}, "neighbours": {"Gd": "5 O (1 at 2.22, 2 at 2.30 and 2 at 2.40 Å) and 2 Br at 2.99 and 3.01 Å [GdO₅Br₂ pentagonal bipyramid]", "Te": "3 O (1 at 1.85 and 2 at 1.89 Å) [TeO₃ trigonal pyramid]", "Br": "2 Gd at 2.99 and 3.01 Å (142° apart)", "O1": "1 Te at 1.85 Å and 1 Gd at 2.22 Å", "O2": "1 Te at 1.89 Å and 2 Gd at 2.30 and 2.40 Å"}, "shortest_distances_of_other_pairs_Å": {"Gd–Gd": 3.86}, "lowest_mixture_of_other_formulas": [{"formula": "Gd5O4(TeO3)2Br3", "space_group": "C2/m", "share_of_atoms": 0.476, "formation_energy_eV_per_atom": -2.766, "structure_is_by_analogy": true}, {"formula": "Gd2Te4O11", "space_group": "C2/c", "share_of_atoms": 0.405, "formation_energy_eV_per_atom": -1.962, "structure_is_from": "the Materials Project"}, {"formula": "TeBr4", "space_group": "C2/c", "share_of_atoms": 0.119, "formation_energy_eV_per_atom": -0.417, "structure_is_from": "the Materials Project"}], "energy_above_that_mixture_meV_per_atom": -37}, "notes_on_the_results": {"notes": ["The lowest orders that were compared lie within 1 meV per magnetic atom of each other, so in this method the crystal would order only below about 10 K, if at all, unless other pairs of spins couple more strongly.", "Through its 2 Br and 5 O, Gd shares edges with 2 Gd and 1 Te, and corners with 2 Gd and 3 Te. Through its 3 O, Te shares an edge with 1 Gd, and corners with 3 Gd.", "The formation energy is relative to ferromagnetic hcp Gd, trigonal Te, solid Br₂ and O₂ molecules.", "The relaxed crystal is itself among the listed phases, one built by analogy with a form of HoTeClO₃.", "The magnetic order is undecided, since the lowest states are too close to rank with confidence.", "The band gap is indirect, from a point near k = (0.17, 0.33, 0.44) to the zone-boundary point k = (0.5, 0.5, 0.5). The least direct gap lies at a point near k = (0.2, 0.42, 0.42). Here k is in the reciprocal axes of the conventional cell."]}, "run_times": {"relaxation_and_ground_state": ["The learned potential PET-OMat, first guess at the structure, which DFT may not use (24 atoms): 9 s on 4 vCPUs (AMD EPYC).", "r²SCAN single point, 6 runs (24 atoms, spin-polarised): from 42 s (24 k-points, light settings) to 73 s (24 k-points) on 4 vCPUs (Intel Xeon), summing to 5.6 min.", "r²SCAN single point, 12 runs (spin-polarised): from 13 s (24 atoms, 24 k-points, light settings) to 42 s (24 atoms, 72 k-points) on 16 vCPUs, summing to 5.1 min.", "r²SCAN relaxation (24 atoms, 24 k-points, spin-polarised, 5 steps): 31 s on 16 vCPUs (Intel Xeon).", "r²SCAN single point with band energies, 4 runs (24 atoms, spin-polarised): from 28 s (3×3×3 k-mesh, bands at 15 k-points) to 2.0 min (72 k-points, bands at 43 k-points) on 16 vCPUs (Intel Xeon), summing to 5.3 min.", "r²SCAN+SOC single point with band energies (24 atoms, 3×3×3 k-mesh, bands at 15 k-points): 52 s on 16 vCPUs (Intel Xeon).", "Together these used 3.5 vCPU-hours."]}}